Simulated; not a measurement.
{"formula": "Mo5Re24", "space_group": "I-43m", "property": "electric field gradients and quadrupole couplings", "method": {"name": "r²SCAN", "program": "dft", "known_error": "In our tests on 74 crystals, 83 quadrupole couplings of various elements lay typically 10% from the measured ones, and within 25% four times in five, though small ones can be far off."}, "notes": ["The gradients are for atoms at rest. Vzz is the tensor's principal value of largest size. A coupling is the size of eQVzz/h, for the isotope's tabulated quadrupole moment Q (Stone, IAEA, INDC(NDS)-0833, 2021). A site's number counts its element's sites in the structure's order. The gradients are calculated with harder PAW data than usual, which can change the gradients at elements other than Re by about a tenth.", "Spin–orbit coupling is left out, which can move the gradients at and beside Re. In our tests it moved some heavy elements' by next to nothing, and Bi's in Bi₂Se₃ by over half."], "values": {"sites": {"Mo1": {"Vzz_1e21_V_per_m2": 0.0}, "Mo2": {"Vzz_1e21_V_per_m2": 4.11, "asymmetry": 0.0, "isotope": "95Mo", "quadrupole_coupling_size_MHz": 2.18, "highest_NQR_line_MHz": 0.655}, "Re1": {"Vzz_1e21_V_per_m2": -8.95, "asymmetry": 0.16, "Vzz_axis": "along ⟨111⟩", "isotope": "187Re", "quadrupole_coupling_size_MHz": 420, "highest_NQR_line_MHz": 125}, "Re2": {"Vzz_1e21_V_per_m2": -10.6, "asymmetry": 0.54, "Vzz_axis": "at 15° to its shortest bond (to Re)", "isotope": "187Re", "quadrupole_coupling_size_MHz": 495, "highest_NQR_line_MHz": 141}}}, "structure": {"cell": {"a": 9.578}, "sites": [["Mo", "2a", 0, 0, 0], ["Mo", "8c", 0.1799, 0.1799, 0.1799], ["Re", "24g", 0.091, 0.091, 0.7154], ["Re", "24g", 0.1416, 0.1416, 0.457]], "relaxed_in": "r²SCAN", "starting_structure": "a calculated one from the Materials Project"}, "ground_state": {"method": "r²SCAN", "program": "dft", "energy_above_hull_meV_per_atom": 0, "magnetic_order": "none"}, "notes_on_the_results": {"notes": ["By Löwdin's projections, Re1's d orbitals hold 5.92 electrons, and dxy + dx²−y² − (dxz + dyz)/2 − dz² is −0.04, with z along the axis of Vzz; Re2's d orbitals hold 5.95 electrons, and dxy + dx²−y² − (dxz + dyz)/2 − dz² is −0.07, with z along the axis of Vzz. These counts move charge from anions to cations, so they compare only between sites with like neighbours, and to about 0.03 electron. A positive imbalance makes Vzz more positive, but uneven p orbitals, which aren't counted, often outweigh it.", "At Mo2, a coarser mesh of k-points may change the gradient by up to a quarter, or by 0.04 × 10²¹ V/m² where it is small."]}, "run_times": {"this_property": ["r²SCAN single point with electric field gradients (29 atoms, 7×7×7 k-mesh, 800 eV cutoff): 2.5 min on 16 vCPUs (Intel Xeon).", "r²SCAN single point with electric field gradients (29 atoms, 5×5×5 k-mesh, 800 eV cutoff): 3.8 min on 4 vCPUs (AMD EPYC).", "r²SCAN single point (29 atoms, 6×6×6 k-mesh): 29 s on 16 vCPUs (AMD EPYC).", "Together these used 63 vCPU-minutes."]}}